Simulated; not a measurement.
{"step": "AlHF* → AlH* + F*", "face": "RuAl(110)", "about": "Part of a network of reactions for the thermal atomic layer deposition of RuAl on itself. The slab was cut from the crystal at rev-vdW-DF2's lattice (a = 2.993 Å), and is 6.3 Å thick, with its lowest 50% of atoms held and Al and Ru outermost. In rev-vdW-DF2 its surface energy is 42% above that of the lowest face that was tried, (100), at chemical potentials midway between those of the film's equilibria with its two neighbouring solids. In rev-vdW-DF2's tests of this slab with Cl, CO and an adatom, a finer k-mesh than the energies' moved an energy of adsorption by up to 0.007 eV (0.4%), a wider cell (where the site was the same) by 0.01 eV (0.6%), and more held layers by 0.05 eV (2.7%), where the percentages are of those energies' mean size. The clean slab has no moment in rev-vdW-DF2, but r²SCAN+rVV10 has a magnetic state that is 1 meV an atom lower, which isn't used.", "method": "Plane-wave PAW DFT in our DFT code. rev-vdW-DF2 made the structures and vibrations, from starts that learned potentials proposed, and r²SCAN+rVV10, optB88-vdW and RPBE are single points on those structures. optB88-vdW is close kin to rev-vdW-DF2, so their agreement shows little, and RPBE has no dispersion, so it binds large fragments too weakly. A star marks what is adsorbed. Each fragment is alone in its cell on a clean face, where a film that grows is crowded and rough. Energies are electronic, with no zero-point energy unless they say so. The slab is Al32Ru32, with its lowest 32 atoms held, in a cell of 1.01 nm² by 22.5 Å, with a dipole correction. Its k-mesh is 2×2 shifted for structures and 3×3 for energies, which are extrapolated from a Gaussian smearing of 0.2 eV. Each energy had a search for lower electronic states. rev-vdW-DF2's also tested for a magnet, and the other methods have spin only where it found one. Wavenumbers are with the slab held still, so by the reduced mass the stretch of a bond to one of its atoms is too low, by up to about half where that atom is much the lighter. Reactants and products are each at their lowest found, and apart, from runs that aren't among those timed here. Atoms count as bonded within 1.22 times the sum of their covalent radii plus 0.1 Å, and hollows of different stacking aren't told apart.", "search": "The learned potential PET-MAD began 18 scans and 40 guesses with the bonds half made, and refined the lowest, which it also tried at 24 other places. Another learned potential climbed from 32 copies of the lowest tops. DFT tried 1 of the lowest paths, and a lower one may exist. Moves between sites and conformers are taken to be faster than the step. One calculator jumped between all these structures, which is the likely cause of any warning on its trajectory's energy.", "known_errors": ["Against 15 barriers of small molecules on Ru, Rh, Ir and NiAl, derived from measurements (three are those of functionals that match molecular beams, one of them RPBE), the mean absolute error was 0.41 eV (46% of the mean size) in rev-vdW-DF2, 0.50 (55%) in r²SCAN+rVV10, 0.35 (39%) in optB88-vdW and 0.16 (18%) in RPBE. On average rev-vdW-DF2 put the 7 from the gas 0.56 eV (77%) too low, the 5 splittings on the surface 0.29 eV (31%) too low and the 3 recombinations 0.28 eV (22%) too high. In rev-vdW-DF2, 29 differences between them of over 0.2 eV (0.87 on average) were 58% off, and 86% had the right sign. So rev-vdW-DF2 missed our pass mark (0.2 eV and 25%, with differences under 50% off and 85% right in sign). RPBE met it. Trends between faces are barely tested. No measured case had a halogen, a precursor or a large ligand, or was on Mo or a silicide.", "In all 26 whole reactions that were checked against tabulated enthalpies (of metal halides, carbonyls and RuO₄), all four methods put the way from the gaseous precursor to the film too far uphill, by a mean 1.6 to 1.9 eV a molecule (47% to 57% of the mean size). Their spread doesn't show this error, and how it's shared among the steps is unknown.", "A random 162 steps were searched again on PET-MAD alone, about three times as hard and from another seed. In rev-vdW-DF2 its top was over 0.1 eV lower (about 14% of a typical barrier) in 24, and that much higher in 11. Only 10 of the lower ones were converged saddles that lead to the products, and those were at most 0.5 eV lower.", "As a test of the program alone, VASP made r²SCAN+rVV10 single points on the same structures for 1099 steps of smaller fragments without spin. Its barriers differed from our DFT code's by a mean 0.004 eV (0.6% of their mean size), and by at most 0.03."], "outcome": "The top is a saddle that was converged on DFT's forces, with a negative curvature along its mode. DFT relaxations from its two sides gave the structures before and after it. Those could stop at 0.05 eV/Å, so either may be a shelf and no true minimum.", "top_above_the_reactants_eV": {"rev-vdW-DF2": 1.33, "r²SCAN+rVV10": 1.43, "optB88-vdW": 1.31, "RPBE": 1.59, "range": "0.28 eV, 20% of their mean size (0.12 eV without RPBE)"}, "reaction_energy_eV": {"rev-vdW-DF2": 1.36, "r²SCAN+rVV10": 1.51, "optB88-vdW": 1.34, "RPBE": 1.66, "range": "0.32 eV, 22% of their mean size (0.17 eV without RPBE)", "signs": "agree"}, "rates": {"about": "By transition-state theory, at kT/h over the highest in free energy of the top and the two sides, with no tunnelling, diffusion or count of equivalent paths. Where two fragments meet, a constant is per site, and is to be multiplied by both coverages. The adsorbate's atoms vibrate harmonically on a rigid slab, with imaginary modes and those under 50 cm⁻¹ raised to that, which understates the entropy of what is loosely bound.", "°C": [200, 300, 400], "forward": {"rev-vdW-DF2_zero_point_change_to_the_top_eV": -0.04, "rev-vdW-DF2_prefactor_over_the_top_at_300_°C_per_s": "2.9e+12", "log10_rate_constant_per_s": {"rev-vdW-DF2": [-1.4, 1.0, 2.8], "r²SCAN+rVV10": [-2.8, 0.1, 2.0], "optB88-vdW": [-1.2, 1.2, 2.9], "RPBE": [-4.4, -1.3, 0.8], "range": [3.2, 2.5, 2.1], "range_without_RPBE": [1.6, 1.1, 0.9]}}, "backward": {"rev-vdW-DF2_zero_point_change_to_the_top_eV": 0.0, "rev-vdW-DF2_prefactor_over_the_top_at_300_°C_per_s": "3.4e+12", "log10_rate_constant_per_s": {"rev-vdW-DF2": [12.8, 12.7, 12.7], "r²SCAN+rVV10": [13.0, 13.1, 13.1], "optB88-vdW": [12.8, 12.8, 12.8], "RPBE": [13.0, 13.1, 13.0], "range": [0.2, 0.4, 0.4], "range_without_RPBE": [0.2, 0.4, 0.4]}}}, "in_rev-vdW-DF2": {"apart": {"AlHF*": "Al to 2 Al and 2 Ru; H to 1 Ru", "AlH*": "Al to 2 Al and 2 Ru; H to 1 Ru", "F*": "F to 2 Al"}, "along_the_path": {"before": {"eV_against_the_top_on_the_structures_mesh": -1.35, "parting_Al1–F2_Å": 1.66, "bonded": "Al to 2 Al and 2 Ru; H to 1 Ru"}, "top": {"eV_against_the_top_on_the_structures_mesh": 0.0, "parting_Al1–F2_Å": 2.71, "bonded": "Al to 2 Al and 2 Ru; F to 1 Al; H to 1 Ru"}, "after": {"eV_against_the_top_on_the_structures_mesh": -0.02, "parting_Al1–F2_Å": 3.05, "bonded": "Al to 2 Al and 2 Ru; F to 1 Al; H to 1 Ru"}}, "at_the_top": {"bonds_to_the_slab_Å": {"Al1–Ru(s)": [2.4, 2.44], "Al1–Al(s)": [2.75, 2.85], "F2–Al(s)": [1.79], "H3–Ru(s)": [1.7]}, "own_bonds_Å": {"Al1–H3": 1.93}, "bader_charge_e": -0.04, "bader_charges_e": {"Al1": 1.23, "F2": -0.88, "H3": -0.38}, "work_function_eV": {"clean": 4.91, "with_it": 4.75}, "d_band_centre_of_the_bonded_atoms_when_clean_eV": -0.83, "largest_move_of_a_slab_atom_Å": 0.12, "wavenumbers_cm-1": "99i 87 157 187 244 291 438 616 1608", "structure_Å": "Al1 0.00 0.00 1.86; F2 2.30 -1.41 1.68; H3 1.38 1.34 1.68; Al(s) -1.72 1.26 -0.03; Al(s) 1.69 -1.15 0.02; Ru(s) 0.91 1.36 0.05; Ru(s) -0.91 -1.23 0.02"}}, "notes": ["In r²SCAN+rVV10, RPBE the top lies below the reactants or the products, so the barrier is only the rise to the higher of those."], "run_times": ["a search for a fragment's poses with the learned potential PET-MAD (67 atoms): 119 s on 16 vCPUs (Intel Xeon).", "a search for a step's saddles with the learned potential PET-MAD (67 atoms): 859 s on 16 vCPUs (Intel Xeon).", "rev-vdW-DF2 search for a saddle and its ends in our DFT code, with the learned potential PET-MAD choosing the steps (67 atoms): 545 s on 16 vCPUs (Intel Xeon).", "rev-vdW-DF2 relaxation of a slab in our DFT code (64 atoms): 22 s on 16 vCPUs (AMD EPYC).", "rev-vdW-DF2 single point on a slab in our DFT code, with a search for lower electronic states, 3 runs (64 to 67 atoms): 40 to 566 s each on 16 vCPUs (Intel Xeon).", "r²SCAN+rVV10 single point on a slab in our DFT code, with a search for lower electronic states, 2 runs (64 to 67 atoms): 60 to 98 s each on 16 vCPUs (AMD EPYC, Intel Xeon).", "optB88-vdW single point on a slab in our DFT code, with a search for lower electronic states, 2 runs (64 to 67 atoms): 31 to 61 s each on 16 vCPUs (AMD EPYC, Intel Xeon).", "RPBE single point on a slab in our DFT code, with a search for lower electronic states, 2 runs (64 to 67 atoms): 22 to 27 s each on 16 vCPUs (AMD EPYC, Intel Xeon).", "searches for saddles and their ends with a learned potential, and not DFT (67 atoms): 17 s on one shared H100.", "rev-vdW-DF2 force constants of an adsorbate by finite differences in our DFT code (67 atoms): 153 s on 16 vCPUs (AMD EPYC)."]}